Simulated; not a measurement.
{"formula": "K3Cr2P3S12", "space_group": "P2_1/c", "property": "relaxed structure and ground state", "method": {"name": "r²SCAN+D4", "program": "dft", "in_general": "The crystal is relaxed with density functional theory in a plane-wave PAW code, using r²SCAN+D4, with spin. That is r²SCAN, a meta-GGA functional, with the D4 correction for dispersion forces. DFT starts from a learned potential's guess (PET-MAD or PET-OMat) where that lies near the starting structure, and from the starting structure too where the guess goes far. A few collinear magnetic orders are tried wherever a moment survives, and the relaxation keeps the starting symmetry unless such an order lowers it. All this is at 0 K, for perfectly ordered crystals, without zero-point energy, spin–orbit coupling or a Hubbard U. D4 adds an attraction between pairs of atoms, whose strength goes by their elements, their numbers of neighbours and their estimated charges, and a term for triples. For many elements the pairs' strength can change abruptly with the number of neighbours, which put steps of up to 40 meV per atom in the energies of their measured crystals as we scaled the cells. Such steps turned up with Be, Na, Mg, K, Ca, Cr, Mn, Fe, Co, Ni, Rb, Sr, Tc, Ru, Pd, In, Sn, Cs, Ba, Eu, Re, Os, Tl and Pb, though seldom with some of them. Smaller ones, of up to about 7 meV per atom, also turned up with some of the other elements, most often Mo and W."}, "notes": ["The dispersion term of r²SCAN+D4 can change abruptly with an atom's number of neighbours. As we scaled measured crystals' cells, this put steps of up to 12 meV per atom in the energies of some with K, and of up to 41 meV per atom in the energies of some with Cr. We didn't check this crystal or its elements' references for such a step. One could make its cell and energy wrong."], "structure": {"cell": {"a": 9.742, "b": 12.058, "c": 19.324, "beta": 113.72}, "sites": [["K", "4e", 0.1949, 0.1299, 0.2008], ["K", "4e", 0.2772, 0.0705, 0.5454], ["K", "4e", 0.3006, 0.0768, 0.8798], ["Cr", "4e", 0.2387, 0.7274, 0.7914], ["Cr", "4e", 0.2257, 0.7179, 0.6032], ["P", "4e", 0.0266, 0.1788, 0.3521], ["P", "4e", 0.2453, 0.7427, 0.4493], ["P", "4e", 0.4859, 0.6244, 0.7475], ["S", "4e", 0.062, 0.6578, 0.6672], ["S", "4e", 0.0572, 0.626, 0.0721], ["S", "4e", 0.0841, 0.6102, 0.2524], ["S", "4e", 0.1147, 0.6522, 0.8666], ["S", "4e", 0.1188, 0.6305, 0.4781], ["S", "4e", 0.2468, 0.1701, 0.3879], ["S", "4e", 0.2931, 0.1177, 0.7108], ["S", "4e", 0.3885, 0.6769, 0.4063], ["S", "4e", 0.3824, 0.5553, 0.6417], ["S", "4e", 0.3725, 0.6849, 0.0502], ["S", "4e", 0.3962, 0.7133, 0.2273], ["S", "4e", 0.3932, 0.5631, 0.8179]], "relaxed_in": "r²SCAN+D4", "starting_structure": "a measured one from the Crystallography Open Database", "before_relaxation": {"space_group": "P2_1/c", "cell": {"a": 9.733, "b": 12.061, "c": 19.311, "beta": 112.65}, "sites": [["K", "4e", 0.2, 0.1284, 0.203], ["K", "4e", 0.279, 0.0841, 0.551], ["K", "4e", 0.29, 0.1001, 0.886], ["Cr", "4e", 0.218, 0.7272, 0.781], ["Cr", "4e", 0.2227, 0.7207, 0.6046], ["P", "4e", 0.027, 0.1618, 0.354], ["P", "4e", 0.244, 0.7408, 0.462], ["P", "4e", 0.487, 0.6349, 0.746], ["S", "4e", 0.064, 0.6675, 0.665], ["S", "4e", 0.071, 0.628, 0.067], ["S", "4e", 0.091, 0.607, 0.253], ["S", "4e", 0.103, 0.668, 0.876], ["S", "4e", 0.115, 0.609, 0.474], ["S", "4e", 0.247, 0.1703, 0.387], ["S", "4e", 0.286, 0.123, 0.722], ["S", "4e", 0.358, 0.684, 0.399], ["S", "4e", 0.381, 0.56, 0.64], ["S", "4e", 0.383, 0.679, 0.062], ["S", "4e", 0.395, 0.703, 0.233], ["S", "4e", 0.411, 0.582, 0.832]]}}, "values": {"volume_Å3_per_atom": 25.98, "density_g_per_cm3": 2.23, "formation_energy_eV_per_atom": -0.896, "band_gap_eV": 2.17, "least_direct_gap_eV": 2.19, "magnetic_order": "antiferromagnetic", "net_spin_moment_μB_per_formula_unit": 0.0, "largest_atomic_spin_moment_μB": 2.72}, "measured": ["Measured at an unlisted temperature: a = 9.733 Å, b = 12.061 Å, c = 19.311 Å and β = 112.65° (Coste et al., Journal of Solid State Chemistry 162, 195, 2001; COD 1525826). The relaxed volume is 0.7% smaller. In the measured cell, the relaxed fractional coordinates put the farthest atom 0.35 Å from its measured place. One Cr atom's nearest P in the measured crystal lies at 2.85 Å, and in the relaxed one those two lie 3.07 Å apart. Either the calculation or the measurement may be at fault, since published coordinates are often much less sure than the cell."], "notes_on_the_results": {"notes": ["Relaxed K₃Cr₂P₃S₁₂: space group P2_1/c, 80 atoms in the primitive cell, 25.98 Å³ per atom, 2.23 g/cm³", "Neighbours: K1 has 9 S at 3.17 to 3.81 Å. K2 has 6 S at 3.17 to 3.37 Å. K3 has 7 S (6 at 3.11 to 3.42 and 1 at 3.96 Å) [2 more S at 4.09 to 4.20 Å]. Cr1 and Cr2 have 6 S at 2.38 to 2.49 Å [CrS₆ octahedron, angles 81 to 105°]. P1, P2 and P3 have 4 S at 1.97 to 2.12 Å. S1 has 1 P at 2.12 Å, 2 Cr at 2.47 and 2.49 Å and 2 K at 3.42 and 3.67 Å. S2, S3, S9 and S12 have 1 P at 2.04 to 2.06 Å, 1 Cr at 2.40 to 2.42 Å (P–S–Cr 88 to 90°) and 2 K at 3.20 to 3.38 Å. S4 has 1 P at 2.03 Å, 1 Cr at 2.41 Å (P–S–Cr 86°) and 1 K at 3.81 Å. S5 has 1 P at 2.05 Å, 1 Cr at 2.45 Å (P–S–Cr 85°) and 2 K at 3.58 and 3.96 Å. S6 and S7 have 1 P at 1.97 Å and 3 K at 3.11 to 3.48 Å. S8 and S10 have 1 P at 2.04 to 2.05 Å, 1 Cr at 2.38 to 2.40 Å (P–S–Cr 86 to 88°) and 1 K at 3.16 to 3.21 Å. S11 has 1 P at 2.11 Å, 2 Cr at 2.44 and 2.45 Å and 1 K at 3.79 Å. The shortest Cr–Cr distance is 3.59 Å and K–P 3.78 Å.", "DFT ends in this structure both from the starting structure and from a learned potential's guess.", "Formation energy: −0.896 eV per atom, from bcc K (space group Im-3m), antiferromagnetic bcc Cr (space group Im-3m), black P (space group Cmce; measured enthalpies usually start from red P or else from white P, which lies higher) and orthorhombic S₈ (space group Fddd).", "Magnetism: antiferromagnetic, with no net moment. Spins are parallel out to 3.59 Å, and opposed in all of the Cr1–Cr2 pairs at 6.11 Å and in none of the Cr2–Cr2 pairs at 6.98 Å. The spins form (101) layers 1.2 Å apart, three up and three down. The moments within atomic spheres, whose radii are about 0.4 of each atom's shortest bond and so grow with it, are Cr1 ±2.72, Cr2 ±2.72, S1 ±0.04, S11 ±0.04 μB.", "This is the lowest state found from 45 collinear starts. On the structure relaxed from parallel spins, rougher runs with fewer k-points give the states these energies in meV per Cr, by the share of pairs that are opposed: none of Cr1–Cr2 at 3.59 Å, all at 6.11 Å, none of Cr2–Cr2 at 6.98 Å and none of Cr1–Cr2 at 7.60 Å, −3.3; this order (none of Cr1–Cr2 at 3.59 Å, all at 6.11 Å, none of Cr2–Cr2 at 6.98 Å and all of Cr1–Cr2 at 7.60 Å), −3.3; none of Cr1–Cr2 at 3.59 Å, all at 6.11 Å, all of Cr2–Cr2 at 6.98 Å and none of Cr1–Cr2 at 7.60 Å, −3.3; parallel, 0; all of Cr1–Cr2 at 3.59 Å, all at 6.11 Å, none of Cr2–Cr2 at 6.98 Å and none of Cr1–Cr2 at 7.60 Å, +5.2. With the full k-points, and relaxed only where that promised a gain, this state lies 3.0 meV per Cr below parallel spins. Relaxing this order promised next to no gain, so its structure is the one to which the parallel start relaxed. The list leaves out further states, from −3.2 up.", "Band gap (r²SCAN+D4): 2.17 eV, indirect, from the zone-boundary point k = (0.5, 0, 0) to the zone-boundary point k = (0, 0.5, 0). The least direct gap is 2.19 eV, at the zone-boundary point k = (0, 0.5, 0). Here k is in the reciprocal axes of the conventional cell."]}, "run_times": {"this_calculation": ["The learned potential PET-OMat, first guess at the structure, which DFT may not use (80 atoms): 22 s on 4 vCPUs (AMD EPYC).", "r²SCAN+D4 single point, 50 runs: from 14 s (80 atoms, 4 k-points, light settings) to 2.9 min (80 atoms, 24 k-points, spin-polarised) on 16 vCPUs (AMD EPYC), summing to 26 min.", "r²SCAN+D4 relaxation, 2 runs (80 atoms, spin-polarised, 7 steps): 64 s (4 k-points) and 1.7 min (6 k-points) on 16 vCPUs (AMD EPYC).", "r²SCAN+D4 single point with band energies, 3 runs (80 atoms, 24 k-points, spin-polarised): from 2.2 min (bands at 17 k-points) to 5.8 min (bands at 51 k-points) on 16 vCPUs (AMD EPYC), summing to 14 min.", "Together these used 11 vCPU-hours."]}}